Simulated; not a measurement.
{"formula": "Ba2RuF8", "space_group": "C2/m", "property": "refractive index and optical absorption", "method": {"name": "r²SCAN by independent particles, moved to HSE06's gap, without excitons, local fields, phonons or spin–orbit coupling", "program": "dft", "known_error": "We have no test on magnets, and in our tests on 54 other crystals with direct gaps over 1.2 eV, it missed the refractive index measured below the gap by 3% on average."}, "notes": ["The onsets share the error of HSE06's gap. In our one test on a magnet of a 4d or 5d metal HSE06's gap was about 2 eV wider than the measured one, and in 44 magnetic insulators of 3d metals it missed by 0.7 eV on average.", "The remaining notes are on the crystal's structure and ground state.", "r²SCAN can choose the wrong magnetic order, or give one to a crystal that really has none."], "caution": "Some of these results are doubtful; see the notes after them.", "values": {"refractive_index_at_long_wavelengths": 1.54, "electronic_permittivity": 2.37, "refractive_index_at_589_nm": 1.55, "refractive_index_at_589_nm_by_polarisation": {"along b": 1.52, "at 48° from c": 1.55, "at 28° from a": 1.59}, "birefringence_at_long_wavelengths": 0.059, "birefringence_at_589_nm": 0.064, "abbe_number": 53, "onset_of_direct_absorption_at_1_per_μm_eV": 4.16, "onset_above_band_gap_eV": 1.31, "onset_of_direct_absorption_at_10_per_μm_eV": 6.47, "direct_absorption_at_589_nm_per_μm": 0, "efficiency_of_an_ideal_solar_cell_0.5_μm_thick_by_direct_absorption_percent": 0.1}, "structure": {"cell": {"a": 10.683, "b": 7.989, "c": 4.94, "beta": 110.08}, "sites": [["Ba", "4i", 0.3356, 0, 0.6385], ["Ru", "2a", 0, 0, 0], ["F", "4i", 0.1071, 0, 0.7702], ["F", "4i", 0.4097, 0, 0.1922], ["F", "8j", 0.1191, 0.1691, 0.2455]], "relaxed_in": "r²SCAN", "starting_structure": "a calculated one from the Alexandria database"}, "ground_state": {"method": "r²SCAN", "program": "dft", "energy_above_hull_meV_per_atom": 36, "magnetic_order": "antiferromagnetic", "kind_of_order_is_decided_in_this_method": false}, "notes_on_the_results": {"notes": ["Every transition is moved up by 1.87 eV, which makes the least direct gap 2.85 eV, as in HSE06. That is also its band gap, to within 0.02 eV.", "The transition across r²SCAN's least direct gap is forbidden or nearly so: its Kane energy 2|p|²/m is under 0.01 eV. No transition at that point up to 3.0 eV higher has a mean Kane energy of 1 eV.", "Direct absorption that is under 1 per μm, but can still matter in a thick piece, begins at the least direct gap of 2.85 eV.", "Some polarisation reaches 1 per μm at 4.14 eV, and each has done so by 5.17 eV. But they don't all reach it at once until 5.44 eV.", "Up to 10 eV, the mean ε₂, smoothed, has 5 peaks, of which the lowest in energy and the most prominent are 0.12 at 5.4 eV, 1.9 at 6.9 eV, 1.3 at 8.6 eV and 3.0 at 9.4 eV.", "Sunlight (AM1.5G) offers 2.8 mA/cm² above the band gap of 2.84 eV, of which a film 500 nm thick on a mirror, with no reflection at its front, absorbs 0.0. With only the radiative loss of a perfect absorber with that gap, a film's efficiency would be 0.1%. That is as uncertain as the absorption near the edge.", "The shift exceeds the gap that it corrects, so the strength of the absorption near the edge is uncertain. Where that absorption is strong, the index is uncertain too, even at long wavelengths. In a magnet one shift for all transitions is crude, and those within an ion's own shell, which colour many such crystals, are missing.", "The remaining notes are on the crystal's structure and ground state.", "The magnetic order is undecided, since the lowest states are too close to rank with confidence.", "The gap depends on the order: in r²SCAN and on the same k-points, another state, with a net moment of 2.0 μB per formula unit, has a gap that is 0.07 eV narrower.", "Without a U, the gap in r²SCAN of a compound with moments on an open d shell can be several times too narrow.", "The ground state leaves out spin–orbit coupling, which is strong on Ru, and can change or remove the moments, and with them the order and any gap."]}, "run_times": {"this_property": ["HSE06 single point with band energies (22 atoms, 18 k-points, bands at 6 k-points, spin-polarised): 85 s on 16 vCPUs (AMD EPYC).", "r²SCAN single point with independent-particle optics, 2 runs (22 atoms, 128 k-points, spin-polarised): 87 s (1 k-point for the optics, 60 empty bands) and 46 min (109 empty bands) on 16 vCPUs (AMD EPYC).", "Together these used 13 vCPU-hours."]}}